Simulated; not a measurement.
{"formula": "EuAl4S7", "space_group": "Pmn2_1", "property": "electric field gradients and quadrupole couplings", "method": {"name": "r²SCAN", "program": "dft", "known_error": "In our tests on 74 crystals, none a known magnet or with a U, 83 quadrupole couplings lay typically 10% from the measured ones, but small ones can be far off, and in four salts with nearly degenerate d orbitals Fe's Mössbauer splittings were mostly 1.6 to 3 times too large."}, "notes": ["The gradients are for atoms at rest. Vzz is the tensor's principal value of largest size. A coupling is the size of eQVzz/h, for the isotope's tabulated quadrupole moment Q (Stone, IAEA, INDC(NDS)-0833, 2021). A site's number counts its element's sites in the structure's order.", "Spin–orbit coupling is left out, which can move the gradients at and beside Eu. In our tests it moved some heavy elements' by next to nothing, and Bi's in Bi₂Se₃ by over half.", "We haven't compared a gradient at Eu with measurement, so the known error doesn't cover it.", "The gradients are those of the magnetic state, whose order, uneven filling of the orbitals or slight distortion can give a site a gradient or an asymmetry that the structure's symmetry forbids. Where it makes a site's atoms differ, the largest is given. An NQR line leaves out the hyperfine field of that order, which would split it.", "The remaining notes are on the crystal's structure and ground state.", "r²SCAN can make the volume of a compound of divalent Eu 5% too small.", "r²SCAN puts europium's filled 4f states too high, so the real gap may be much wider than r²SCAN's.", "r²SCAN can choose the wrong magnetic order, or give one to a crystal that really has none."], "caution": "Some of these results are doubtful; see the notes after them.", "structure": {"cell": {"a": 14.972, "b": 6.245, "c": 5.964}, "sites": [["Eu", "2a", 0, 0.1045, 0], ["Al", "4b", 0.1199, 0.6599, 0.2962], ["Al", "4b", 0.2488, 0.1746, 0.3085], ["S", "2a", 0, 0.8378, 0.4199], ["S", "4b", 0.1168, 0.315, 0.3922], ["S", "4b", 0.1189, 0.7092, 0.9235], ["S", "4b", 0.248, 0.8237, 0.4222]], "relaxed_in": "r²SCAN", "starting_structure": "a guess, made by putting other elements into another crystal's structure, and relaxing or resizing it with learned potentials"}, "values": {"sites": {"Eu": {"Vzz_1e21_V_per_m2": -6.67, "asymmetry": 0.03, "isotope": "151Eu", "quadrupole_coupling_size_MHz": 146, "highest_NQR_line_MHz": 43.7}, "Al1": {"Vzz_1e21_V_per_m2": 1.49, "asymmetry": 0.58, "Vzz_axis": "at 74° to its shortest bond (to S)", "isotope": "27Al", "quadrupole_coupling_size_MHz": 5.26, "highest_NQR_line_MHz": 1.49}, "Al2": {"Vzz_1e21_V_per_m2": -2.43, "asymmetry": 0.24, "Vzz_axis": "at 26° to its shortest bond (to S)", "isotope": "27Al", "quadrupole_coupling_size_MHz": 8.62, "highest_NQR_line_MHz": 2.56}, "S1": {"Vzz_1e21_V_per_m2": -6.08, "asymmetry": 0.93, "isotope": "33S", "quadrupole_coupling_size_MHz": 10.2, "highest_NQR_line_MHz": 5.79}, "S2": {"Vzz_1e21_V_per_m2": -5.85, "asymmetry": 0.84, "isotope": "33S", "quadrupole_coupling_size_MHz": 9.82, "highest_NQR_line_MHz": 5.46}, "S3": {"Vzz_1e21_V_per_m2": 5.63, "asymmetry": 0.8, "isotope": "33S", "quadrupole_coupling_size_MHz": 9.45, "highest_NQR_line_MHz": 5.2}, "S4": {"Vzz_1e21_V_per_m2": -6.34, "asymmetry": 0.04, "isotope": "33S", "quadrupole_coupling_size_MHz": 10.6, "highest_NQR_line_MHz": 5.32}}}, "ground_state": {"method": "r²SCAN", "program": "dft", "energy_above_hull_meV_per_atom": 43, "magnetic_order": "ferromagnetic", "kind_of_order_is_decided_in_this_method": false}, "notes_on_the_results": {"notes": ["By Löwdin's projections, Al1's p orbital along the axis of Vzz holds 0.52 electrons, and the two across it 0.55 each on average; Al2's p orbital along the axis of Vzz holds 0.58 electrons, and the two across it 0.51 each on average. These counts move charge from anions to cations, so they compare only between sites with like neighbours, and to about 0.03 electron. In our tests an imbalance of under 0.2 electron followed the gradient poorly.", "Where the asymmetry is near 1, Vzz's sign and axis say little.", "The remaining notes are on the crystal's structure and ground state.", "The magnetic order is undecided, since the lowest states are too close to rank with confidence.", "The gap depends on the order: in r²SCAN and on the same k-points, another state, with opposed spins and no net moment, has a gap that is 0.10 eV wider."]}, "run_times": {"this_property": ["r²SCAN single point with electric field gradients (24 atoms, 80 k-points, spin-polarised): 92 s on 16 vCPUs (Intel Xeon).", "r²SCAN single point (24 atoms, 80 k-points, spin-polarised): 99 s on 16 vCPUs (Intel Xeon).", "Together these used 51 vCPU-minutes."]}}